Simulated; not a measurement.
{"material": "amorphous SiO₂/largely crystalline HfO₂ with an oxide layer of 75% Ga and 25% Nb", "family": "dipole layers between amorphous silica and largely crystalline hafnia", "design": {"dopant": "Nb", "codopant": "Ga", "share": 75}, "added_cations_1e14_per_cm2": {"Ga": 5.44, "Nb": 1.81}, "method": "Learned potentials made this structure. NEP89 quenched the two films, and PET-MAD relaxed them, and then, with every mass set to 25 u, melted the middle of the stack at 5000 K, held it at 3200 K for 4.5 ps, cooled it to 1400 K in 9 ps and then to 100 K, and relaxed it. r²SCAN at 500 eV (PAW, Γ point, dipole correction) then relaxed it for up to 12 steps, towards 0.12 eV/Å. Atoms tagged 0 stayed where the potentials put them, and those tagged 2 moved as one body. The undoped stacks' and crystalline oxides' values were calculated beforehand in the DFT code, with the same PAW files. A threshold shift is the vacuum step of a blank, which is the same stack with a layer of HfO₂, less this stack's.", "check_against_measurements": "This method missed its check: for six elements, differences between mean shifts were 0.32 V off, where 0.25 was allowed and predicting no change gives 0.44. That supports a large change's direction, and not its size. The other quantities are unchecked. No measured shift was compared for Ga. No measured shift was compared for Nb.", "limits": "There is no silicon channel, gate metal or fixed charge, and the layer was put at the interface by hand. The potentials have no explicit long-range electrostatics. PET-MAD's energies favour large dipoles more than r²SCAN's do, so it probably exaggerates differences between layers. The slab's free faces can set its gap. The melt's height is fixed by an assumed volume for each oxide, which the added thickness mostly repeats.", "note": "This is one small glass. Its step scatters from glass to glass by 0.6 to 1.2 V, depending on the layer, so only the mean of many is a prediction. A state's shares are as the DFT code divides it among the atoms, and another division would give other shares.", "zero_of_the_shifts": "The blank only adds HfO₂ to HfO₂, which should shift nothing, yet its vacuum step lies 0.26 ± 0.05 V from that of the stack with no layer, for an unknown cause. So the zero of these shifts is unsure by about that much, and those from the blank were mostly more negative than the measured ones.", "threshold_shift_of_all_cells_V": {"mean": 0.107, "standard_error": 0.062, "cells": 126, "mean_from_the_stack_with_no_layer": 0.369}, "r2SCAN": {"vacuum_step_hafnia_less_silica_eV": -1.036, "slab_gap_eV": 3.175, "highest_filled_state_shares": {"O": 0.96, "Si": 0.0, "Hf": 0.04, "Ga": 0.0, "Nb": 0.0}, "lowest_empty_state_shares": {"O": 0.32, "Si": 0.01, "Hf": 0.05, "Ga": 0.02, "Nb": 0.61}, "threshold_shift_V": 0.06, "largest_force_left_eV_per_angstrom": 0.112, "dopants": {"Ga": {"effective_coordination_number": 4.0, "oxygen_bond_angstrom": 1.862, "share_of_its_oxygens_on_Si": 0.33, "share_of_its_oxygens_on_Hf": 0.62}, "Nb": {"effective_coordination_number": 4.28, "oxygen_bond_angstrom": 1.875, "share_of_its_oxygens_on_Si": 0.22, "share_of_its_oxygens_on_Hf": 0.56}}, "Si_O_Si_bridges": 42, "oxygens_on_one_Si": 12, "O_O_bonds": 0}, "structure_from_the_learned_potentials": {"cell_angstrom": [10.5, 10.5, 29.0], "elements": "O O O O O O Si O Si Si Si O O O O O Si Si Si O O O O O O Si Si Si O O O Si O O O O Si O O O O Si O O O O Si Si O O Si Si O O Si O O O O O Si Si Si Si O O O Si O O O Si O O Hf O O Hf O Hf O O O Hf O Hf O O O O Hf O Hf Hf Hf Hf O O O O O O Hf O O O Hf O Hf O O O O Hf O O Hf Hf O O O Hf O O Hf O Hf O O O Hf Hf O O O Hf Hf O O O O Hf O O O O Ga O O Ga O O O O Nb Ga Ga Nb O O Ga O Ga O O O", "tags": "1011100110110100010100100110001000010111100100001000111100111110010101012111221222212211122121112112112221111211222212122112211221112212211122211111111111111111111111", "positions_angstrom": [[7.734, 2.445, 10.014], [5.072, 6.774, 6.52], [5.563, 6.27, 10.066], [7.795, 4.492, 11.508], [0.884, 7.831, 11.755], [7.881, 7.636, 6.183], [1.552, 8.604, 6.526], [6.722, 8.506, 11.009], [4.2, 5.413, 9.907], [4.148, 9.952, 6.358], [7.727, 9.776, 11.211], [3.061, 6.045, 10.903], [2.979, 3.093, 6.428], [4.594, 4.574, 13.423], [3.766, 5.393, 8.25], [9.77, 1.144, 8.615], [4.413, 2.364, 6.659], [3.077, 9.969, 11.447], [8.202, 1.289, 9.019], [4.491, 4.002, 10.728], [1.189, 4.68, 8.009], [5.832, 3.13, 6.351], [9.541, 6.867, 18.335], [2.469, 7.542, 7.39], [9.342, 5.638, 5.462], [2.047, 7.298, 10.72], [10.119, 8.141, 19.206], [9.357, 4.074, 5.909], [6.7, 7.83, 8.375], [0.802, 9.751, 7.389], [1.179, 6.855, 9.478], [0.252, 5.694, 8.87], [4.373, 0.968, 5.811], [9.897, 6.681, 7.87], [2.63, 5.498, 5.927], [8.235, 6.695, 10.281], [3.447, 0.871, 8.812], [7.99, 5.801, 15.391], [0.496, 9.761, 9.89], [8.591, 0.263, 14.72], [9.588, 5.875, 12.618], [7.42, 2.819, 6.631], [1.883, 1.278, 8.629], [4.224, 9.786, 12.624], [0.444, 3.66, 5.821], [4.423, 2.023, 8.247], [1.805, 4.212, 6.552], [0.62, 0.262, 8.628], [6.304, 2.76, 12.338], [3.784, 10.035, 7.951], [9.432, 7.019, 6.33], [6.34, 7.835, 6.797], [5.332, 4.713, 16.048], [10.035, 4.93, 10.098], [6.783, 7.314, 9.905], [3.058, 3.46, 15.223], [8.34, 2.939, 5.223], [7.462, 1.465, 7.564], [4.03, 2.071, 12.686], [3.659, 0.569, 10.398], [4.765, 3.447, 12.25], [8.954, 5.545, 11.162], [4.081, 4.762, 14.975], [3.541, 6.37, 6.975], [8.438, 3.956, 7.307], [7.851, 10.372, 9.706], [2.795, 9.296, 5.653], [7.767, 2.89, 11.567], [5.598, 9.187, 6.233], [1.587, 10.258, 12.098], [0.24, 7.899, 5.786], [0.342, 9.352, 11.445], [7.731, 3.137, 21.759], [7.94, 8.678, 16.127], [7.601, 6.557, 19.604], [5.648, 0.108, 14.616], [7.73, 10.138, 21.76], [3.892, 1.383, 22.256], [8.883, 4.826, 19.978], [1.227, 6.632, 23.351], [7.775, 1.385, 23.716], [10.259, 6.634, 21.958], [10.258, 3.134, 21.96], [5.119, 4.799, 18.545], [2.522, 4.883, 23.728], [1.227, 3.132, 23.352], [6.339, 2.997, 18.955], [6.456, 2.05, 16.467], [1.199, 1.253, 19.348], [7.774, 4.885, 23.715], [6.482, 3.132, 23.346], [1.034, 7.898, 19.974], [9.144, 4.883, 22.244], [10.316, 4.908, 18.352], [2.323, 3.05, 19.583], [2.529, 6.537, 19.468], [0.081, 1.383, 23.772], [5.312, 8.8, 16.342], [0.112, 9.584, 18.611], [5.335, 1.382, 23.777], [8.948, 1.662, 20.0], [2.549, 8.368, 17.885], [1.228, 10.132, 23.352], [0.08, 4.884, 23.774], [2.481, 6.636, 21.77], [3.601, 4.818, 20.037], [6.76, 7.12, 16.285], [3.822, 1.633, 20.173], [6.966, 0.126, 16.289], [10.257, 10.132, 21.961], [6.566, 7.825, 18.428], [1.094, 3.302, 17.588], [5.005, 10.133, 21.964], [6.481, 6.632, 23.345], [2.522, 1.386, 23.729], [5.334, 8.382, 23.777], [1.953, 7.407, 16.227], [9.145, 1.383, 22.244], [0.43, 2.058, 14.841], [2.48, 3.137, 21.769], [7.732, 6.636, 21.759], [7.38, 3.862, 16.362], [3.792, 3.157, 18.077], [2.522, 8.385, 23.726], [3.894, 8.382, 22.255], [4.233, 6.578, 18.189], [4.733, 8.708, 18.304], [5.334, 4.882, 23.777], [7.774, 8.384, 23.714], [6.166, 5.345, 20.101], [2.099, 9.851, 19.528], [4.968, 1.552, 18.525], [0.08, 8.381, 23.774], [5.006, 3.132, 21.964], [0.311, 4.947, 15.228], [6.482, 10.131, 23.346], [9.145, 8.382, 22.244], [6.977, 0.28, 12.185], [3.675, 8.402, 20.106], [6.988, 5.505, 17.7], [5.006, 6.632, 21.963], [3.892, 4.882, 22.256], [2.48, 10.139, 21.77], [1.105, 4.705, 19.84], [3.598, 10.489, 18.303], [0.34, 8.398, 15.766], [9.897, 0.855, 18.699], [8.844, 8.3, 20.159], [3.013, 8.693, 14.967], [7.908, 3.185, 19.849], [3.135, 6.03, 15.261], [1.46, 6.034, 17.706], [8.997, 0.467, 17.152], [8.452, 3.436, 14.669], [4.706, 8.862, 14.403], [9.565, 9.622, 15.878], [5.428, 0.888, 12.875], [1.26, 3.429, 15.714], [6.137, 10.443, 18.157], [9.022, 2.208, 12.301], [9.216, 1.83, 14.056], [5.734, 7.341, 14.397], [9.213, 5.145, 14.206], [9.261, 9.486, 11.817], [3.041, 8.58, 10.605], [8.916, 3.63, 17.601]]}, "structure_after_r2SCAN": {"cell_angstrom": [10.5, 10.5, 29.0], "elements": "O O O O O O Si O Si Si Si O O O O O Si Si Si O O O O O O Si Si Si O O O Si O O O O Si O O O O Si O O O O Si Si O O Si Si O O Si O O O O O Si Si Si Si O O O Si O O O Si O O Hf O O Hf O Hf O O O Hf O Hf O O O O Hf O Hf Hf Hf Hf O O O O O O Hf O O O Hf O Hf O O O O Hf O O Hf Hf O O O Hf O O Hf O Hf O O O Hf Hf O O O Hf Hf O O O O Hf O O O O Ga O O Ga O O O O Nb Ga Ga Nb O O Ga O Ga O O O", "tags": "1011100110110100010100100110001000010111100100001000111100111110010101012111221222212211122121112112112221111211222212122112211221112212211122211111111111111111111111", "positions_angstrom": [[7.693, 2.46, 9.976], [5.072, 6.774, 6.52], [5.54, 6.328, 10.081], [7.705, 4.574, 11.39], [0.881, 7.872, 11.771], [7.881, 7.636, 6.183], [1.552, 8.604, 6.526], [6.706, 8.543, 11.022], [4.19, 5.462, 9.898], [4.148, 9.952, 6.358], [7.71, 9.818, 11.201], [3.056, 6.1, 10.899], [2.979, 3.093, 6.428], [4.523, 4.697, 13.342], [3.766, 5.393, 8.25], [9.77, 1.144, 8.615], [4.413, 2.364, 6.659], [3.034, 10.02, 11.404], [8.202, 1.289, 9.019], [4.469, 4.044, 10.677], [1.189, 4.68, 8.009], [5.832, 3.13, 6.351], [9.331, 7.155, 18.15], [2.469, 7.542, 7.39], [9.342, 5.638, 5.462], [2.025, 7.337, 10.717], [9.892, 8.447, 19.001], [9.357, 4.074, 5.909], [6.7, 7.83, 8.375], [0.802, 9.751, 7.389], [1.155, 6.862, 9.49], [0.252, 5.694, 8.87], [4.373, 0.968, 5.811], [9.897, 6.681, 7.87], [2.63, 5.498, 5.927], [8.238, 6.767, 10.226], [3.447, 0.871, 8.812], [7.837, 5.986, 15.302], [0.472, 9.752, 9.879], [8.443, 0.445, 14.575], [9.517, 5.944, 12.547], [7.42, 2.819, 6.631], [1.883, 1.278, 8.629], [4.212, 9.875, 12.526], [0.444, 3.66, 5.821], [4.423, 2.023, 8.247], [1.805, 4.212, 6.552], [0.62, 0.262, 8.628], [6.261, 2.852, 12.304], [3.784, 10.035, 7.951], [9.432, 7.019, 6.33], [6.34, 7.835, 6.797], [5.155, 4.931, 15.969], [10.001, 4.935, 10.075], [6.766, 7.359, 9.911], [2.931, 3.627, 15.109], [8.34, 2.939, 5.223], [7.462, 1.465, 7.564], [3.979, 2.162, 12.631], [3.657, 0.614, 10.387], [4.714, 3.534, 12.212], [8.908, 5.591, 11.097], [3.935, 4.937, 14.862], [3.541, 6.37, 6.975], [8.438, 3.956, 7.307], [7.858, 10.364, 9.682], [2.795, 9.296, 5.653], [7.708, 2.974, 11.505], [5.598, 9.187, 6.233], [1.555, 10.315, 12.064], [0.24, 7.899, 5.786], [0.315, 9.385, 11.442], [7.475, 3.456, 21.566], [7.79, 8.903, 16.057], [7.378, 6.846, 19.454], [5.55, 0.244, 14.503], [7.475, 10.457, 21.567], [3.637, 1.702, 22.063], [8.662, 5.136, 19.806], [0.971, 6.951, 23.158], [7.519, 1.704, 23.523], [10.003, 6.953, 21.764], [10.002, 3.453, 21.766], [4.895, 5.092, 18.384], [2.266, 5.202, 23.534], [0.972, 3.451, 23.159], [6.124, 3.285, 18.745], [6.246, 2.273, 16.288], [0.966, 1.55, 19.192], [7.518, 5.204, 23.522], [6.226, 3.451, 23.153], [0.809, 8.217, 19.77], [8.889, 5.202, 22.051], [10.107, 5.201, 18.181], [2.098, 3.358, 19.41], [2.302, 6.844, 19.291], [-0.175, 1.702, 23.579], [5.141, 8.996, 16.21], [-0.108, 9.89, 18.394], [5.079, 1.701, 23.584], [8.705, 1.947, 19.831], [2.34, 8.654, 17.664], [0.972, 10.451, 23.159], [-0.175, 5.203, 23.58], [2.225, 6.955, 21.577], [3.361, 5.118, 19.852], [6.604, 7.348, 16.183], [3.59, 1.93, 19.974], [6.802, 0.362, 16.185], [10.001, 10.451, 21.768], [6.33, 8.096, 18.304], [0.891, 3.572, 17.474], [4.75, 10.452, 21.771], [6.226, 6.951, 23.152], [2.266, 1.705, 23.536], [5.078, 8.701, 23.584], [1.772, 7.634, 16.04], [8.889, 1.702, 22.051], [0.307, 2.252, 14.785], [2.224, 3.456, 21.576], [7.476, 6.956, 21.566], [7.186, 4.075, 16.274], [3.562, 3.456, 17.904], [2.266, 8.704, 23.533], [3.638, 8.701, 22.062], [4.009, 6.867, 18.014], [4.512, 8.997, 18.144], [5.079, 5.202, 23.584], [7.518, 8.703, 23.521], [5.934, 5.63, 19.943], [1.867, 10.155, 19.322], [4.728, 1.843, 18.322], [-0.176, 8.7, 23.581], [4.75, 3.452, 21.771], [0.155, 5.155, 15.161], [6.226, 10.45, 23.153], [8.889, 8.702, 22.051], [6.945, 0.388, 12.087], [3.426, 8.714, 19.916], [6.813, 5.765, 17.576], [4.75, 6.951, 21.77], [3.637, 5.201, 22.063], [2.224, 10.458, 21.577], [0.86, 5.017, 19.676], [3.361, 10.786, 18.094], [0.162, 8.624, 15.58], [9.678, 1.17, 18.533], [8.625, 8.613, 19.96], [2.866, 8.864, 14.77], [7.707, 3.489, 19.633], [2.964, 6.195, 15.102], [1.26, 6.31, 17.542], [8.782, 0.751, 16.993], [8.297, 3.609, 14.606], [4.592, 8.992, 14.301], [9.391, 9.843, 15.763], [5.391, 0.988, 12.776], [1.134, 3.646, 15.61], [5.9, 10.714, 18.009], [8.992, 2.376, 12.249], [9.104, 2.022, 14.011], [5.616, 7.469, 14.305], [9.058, 5.305, 14.144], [9.239, 9.533, 11.822], [2.996, 8.631, 10.562], [8.692, 3.831, 17.55]]}, "run_times": ["melt and quench of 2 cells with the learned potential PET-MAD, 64 runs (166 atoms): 2,062 to 4,913 s each on 4 vCPUs (AMD EPYC, Intel Xeon).", "r²SCAN relaxation, 128 runs (166 atoms): 105 to 1,262 s each on 16 vCPUs (AMD EPYC, Intel Xeon).", "HSE06 single point, 4 runs (166 atoms): 441 to 734 s each on 16 vCPUs (AMD EPYC)."]}